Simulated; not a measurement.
{"material": "amorphous Si₇₄Y₂₆ oxide", "nominal_atomic_percent": {"O": 65.16, "Si": 25.78, "Y": 9.06}, "how_its_cells_were_made": "The learned potential PET-MAD-S 1.6 cooled 6 melts of about 100 atoms (starting temperature 3800 to 4400 K) at 83 to 96 K/ps, with its pressure corrected to DFT's, to 45% of their starting temperature, and then to 300 K in a few ps. VASP, in r²SCAN+rVV10 without spin, then relaxed each glass's atoms and volume at 0 K. Springs kept the hot anions from pairing. So fast a quench leaves more disorder than a real glass has, and the composition may really crystallise or unmix.", "cell": "Number 5 of 6. One cell's values scatter about the glass's.", "atoms_in_the_cell": {"O": 67, "Si": 26, "Y": 10}, "structure": {"method": "A learned potential's quench, last relaxed in r²SCAN+rVV10 by our DFT code.", "cubic_cell_side_angstrom": 11.142, "positions_angstrom": {"O": [[2.42, 4.54, 8.8], [9.32, 1.55, 9.22], [10.71, 9.53, 8.8], [4.77, 4.78, 4.31], [2.44, 5.87, 1.38], [7.91, 0.8, 7.12], [0.22, 6.32, 2.73], [9.31, 5.44, 4.6], [9.51, 2.5, 3.25], [5.66, 9.55, 9.95], [0.28, 9.15, 3.97], [0.55, 0.54, 9.72], [10.59, 2.17, 0.82], [10.39, 8.91, 6.3], [9.06, 9.05, 1.95], [8.17, 9.19, 7.84], [9.19, 10.54, 4.56], [7.58, 6.47, 9.03], [3.87, 7.85, 0.24], [2.38, 7.97, 2.86], [11.05, 5.11, 9.37], [7.34, 3.13, 5.68], [9.87, 7.14, 8.11], [4.87, 9.0, 6.84], [8.86, 8.07, 4.29], [10.75, 9.94, 0.27], [2.41, 10.57, 2.95], [2.76, 9.37, 5.27], [1.0, 3.63, 2.38], [3.8, 1.71, 3.36], [6.24, 9.59, 1.44], [5.59, 2.73, 0.05], [4.4, 5.23, 10.96], [6.77, 7.48, 0.06], [0.32, 7.51, 10.34], [2.0, 9.58, 10.09], [1.43, 3.45, 10.9], [6.98, 4.83, 10.88], [6.76, 0.67, 9.41], [3.99, 10.95, 8.52], [0.42, 2.81, 8.52], [4.87, 6.49, 2.2], [4.09, 0.06, 1.24], [3.91, 6.63, 8.48], [7.85, 6.92, 6.32], [3.01, 5.15, 6.43], [0.23, 2.64, 5.46], [8.05, 2.82, 1.04], [2.34, 1.46, 6.91], [4.1, 2.28, 8.81], [9.11, 6.31, 0.21], [7.19, 2.99, 8.44], [6.98, 0.84, 4.07], [5.22, 9.31, 4.13], [5.9, 4.77, 7.26], [6.91, 6.36, 3.85], [8.66, 4.74, 7.36], [8.17, 9.79, 10.78], [8.85, 0.42, 1.59], [4.15, 7.15, 5.12], [1.33, 6.78, 7.92], [2.24, 5.57, 4.08], [4.95, 1.12, 6.5], [10.88, 0.8, 7.16], [1.05, 0.2, 5.0], [6.26, 4.21, 2.3], [1.95, 1.45, 1.31]], "Si": [[6.68, 3.62, 0.81], [10.0, 9.18, 4.76], [1.05, 3.95, 9.45], [1.82, 6.48, 2.76], [4.29, 8.75, 5.37], [3.56, 5.68, 5.02], [1.64, 10.01, 4.29], [3.78, 1.18, 7.63], [10.83, 1.4, 8.68], [9.26, 2.02, 1.73], [8.41, 6.29, 7.68], [3.89, 6.32, 0.8], [0.13, 6.66, 9.03], [7.69, 6.28, 10.66], [8.27, 6.6, 4.75], [9.22, 10.18, 0.82], [3.08, 0.81, 2.27], [0.92, 1.35, 6.12], [0.96, 2.71, 1.12], [6.71, 9.09, 11.11], [9.7, 8.89, 7.76], [5.74, 5.49, 3.14], [0.51, 10.09, 10.02], [2.69, 5.84, 7.87], [7.23, 3.93, 7.07], [7.84, 1.51, 8.57]], "Y": [[11.0, 4.24, 3.99], [6.33, 10.37, 7.7], [7.32, 9.98, 3.35], [3.72, 8.68, 9.23], [5.45, 2.19, 4.66], [5.06, 4.22, 9.25], [4.08, 9.09, 2.08], [10.52, 7.53, 1.15], [8.83, 1.49, 5.16], [4.84, 0.82, 10.44]]}}, "density": {"method": "The volume that VASP's r²SCAN+rVV10 gave after the learned potential's quench.", "known_error": "It was 4% from the measured density (root mean square) in 45 oxide glasses and dense films.", "g_per_cm3": 3.23}, "thermal_conductivity": {"method": "Calculated by the harmonic theory of Allen and Feldman, in r²SCAN+rVV10 without spin, by our plane-wave PAW DFT code. That relaxed the cell's atoms again at its volume, to 0.003 eV/Å, and found its force constants by perturbation theory, at 500 eV and Γ. They were interpolated to 4×4×4 wavevectors, with the long-ranged forces of the Born charges. A mode's diffusivity sums its couplings to the others by the heat flux, and we gave that sum's delta function a Gaussian's standard deviation of 1.3 meV, which is four spacings of the lower half of the modes. The modes have Bose–Einstein statistics, and the structure is frozen at every temperature. Anharmonicity, the long free paths of sound waves, any electrons' heat and a film's interfaces are left out.", "known_error": "It usually reads low, and it failed its check on films. For about 55 bulk oxide glasses at room temperature, it gave a median 0.8 of the measured value, and 0.65 to 1.1 for eight in ten. About a quarter of those were measured as diffusivities, which we multiplied by our own heat capacities. For 19 oxide and nitride films the median was 0.8 too, but that range was 0.5 to 1.6, and it predicted the changes between one laboratory's films no better than assuming none. In–Zn and In–Ga–Zn oxides read 0.45 to 0.75, and no oxide of Hf or Zr could be checked. Other temperatures are nearly unchecked, and the cold values can be much lower still, as Si₃N₄'s was at 100 K.", "at_300_k_w_per_m_k": 0.829, "along_x_y_and_z_at_300_k_w_per_m_k": [0.83, 0.851, 0.808], "by_temperature_w_per_m_k": {"100 K": 0.437, "150 K": 0.592, "200 K": 0.698, "250 K": 0.773, "300 K": 0.829, "400 K": 0.906, "500 K": 0.955, "600 K": 0.986}}, "dielectric_response": {"method": "Perturbation theory in r²SCAN+rVV10 by our DFT code, on a shifted 2×2×2 mesh, with the ions' part from the harmonic modes at Γ. One soft mode can dominate that part in a cell.", "known_error": "These weren't themselves checked against measurements. In 356 oxide cells both constants were a median 2% above those of a method in VASP, whose static constant erred by about 25% against measured oxides. That one was 1.6 to 1.8 times too high for five of nine films with much La or Zr, and only 0.4 to 0.6 of the four highest measured constants, those of Nb₂O₅, SrTa₂O₆, LaLuO₃ and a bismuth borate.", "electronic_dielectric_constant": 2.7, "static_dielectric_constant": 7.37, "mean_born_charges_e": {"O": -1.82, "Si": 3.32, "Y": 3.6}}, "run_times": ["r²SCAN+rVV10 relaxation, perturbation theory with a field and Allen–Feldman sums in our DFT code (103 atoms): 460 s on 16 vCPUs (AMD EPYC)."]}